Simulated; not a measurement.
{"formula": "NaClF4", "space_group": "I-4m2", "property": "relaxed structure and formation energy", "method": {"name": "r²SCAN", "program": "dft", "known_error": "On oxides and halides in our tests, it missed measured formation enthalpies by 0.07 eV per atom and volumes by 1% on average. Its competing phases and elements may have used any of our builds. Put on one zero, their energies agreed within 0.13 meV per atom in nine of ten, but about one magnetic run in fifty ended in another state."}, "notes": ["A learned potential took the relaxation's first steps, and DFT finished it. No distortion of lower symmetry was looked for, except any that an order of spins or orbitals brings, so the crystal may be unstable against one.", "The hull is built from a list of measured and predicted phases of these elements, in the same method. Most of those were relaxed by a learned potential and then loosely by DFT, which in a few left the potential's cell as it was.", "The formation energy is relative to bcc Na, Cl₂ molecules and F₂ molecules.", "The gap of a halide in r²SCAN is typically 25 to 35% too narrow, by our tests."], "structure": {"cell": {"a": 5.604, "c": 5.701}, "sites": [["Na", "2a", 0, 0, 0], ["Cl", "2c", 0, 0.5, 0.25], ["F", "8h", 0.229, 0.729, 0.25]], "relaxed_in": "r²SCAN", "before_relaxation": {"source": "a calculated one from the Alexandria database", "space_group": "I-4m2", "cell": {"a": 5.756, "c": 5.862}, "sites": [["Na", "2a", 0, 0, 0], ["Cl", "2c", 0, 0.5, 0.25], ["F", "8h", 0.2253, 0.7253, 0.25]]}}, "values": {"formation_energy_eV_per_atom": -1.44, "energy_above_hull_meV_per_atom": 45, "cohesive_energy_eV_per_atom": 2.42, "band_gap_eV": 4.08, "gap_is_direct": false, "least_direct_gap_eV": 4.13, "density_g_per_cm3": 2.49, "volume_Å3_per_atom": 14.92, "magnetic_order": "none", "dimensions_of_bonding": 3, "is_polar": false, "nearest_neighbours_Å": {"Cl–F": 1.82, "Na–F": 2.45}, "neighbours": {"Na": "8 F at 2.45 Å [NaF₈ cube]", "Cl": "4 F at 1.82 Å", "F": "1 Cl at 1.82 Å and 2 Na at 2.45 Å"}, "lowest_mixture_of_other_formulas": [{"formula": "ClF3", "space_group": "P2_1/c", "share_of_atoms": 0.667, "formation_energy_eV_per_atom": -0.67, "structure_is_from": "the Materials Project"}, {"formula": "NaF", "space_group": "Fm-3m", "share_of_atoms": 0.333, "formation_energy_eV_per_atom": -2.951, "structure_is_from": "the Materials Project"}], "energy_above_that_mixture_meV_per_atom": -10}, "notes_on_the_results": {"notes": ["Through its 8 F, Na shares edges with 4 Cl, and corners with 8 Na. Through its 4 F, Cl shares edges with 4 Na.", "The crystal lies 45 meV per atom above another structure of this formula, one built by analogy with a form of NaBrF₄, in space group I4/mcm. That structure has a formation energy of −1.485 eV per atom and 13.2 Å³ per atom, and is listed with 12 atoms in its primitive cell. On its own mesh of k-points, that structure's gap is 3.9 eV in r²SCAN.", "No moments survive from a start with parallel spins.", "The band gap is indirect, from the zone-boundary point k = (0.5, 0.5, 0) to a point near k = (0.6, 0, 0). The least direct gap lies at a point near k = (0.57, 0, 0). Here k is in the reciprocal axes of the conventional cell."]}, "run_times": {"relaxation_and_ground_state": ["The learned potential PET-MAD, first guess at the structure, which DFT may not use (6 atoms): 11 s on 4 vCPUs (AMD EPYC).", "r²SCAN single point, 2 runs (6 atoms): 9 s (5×5×5 k-mesh, spin-polarised) and 13 s (8×8×8 k-mesh) on 4 vCPUs (Intel Xeon).", "r²SCAN relaxation (6 atoms, 5×5×5 k-mesh, 6 steps): 9 s on 4 vCPUs (Intel Xeon).", "r²SCAN single point with band energies, 3 runs (6 atoms, 5×5×5 k-mesh): from 7 s (bands at 17 k-points) to 13 s (bands at 33 k-points) on 4 vCPUs (Intel Xeon), summing to 31 s.", "Together these used 4.9 vCPU-minutes."]}}